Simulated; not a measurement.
{"formula": "EuSn3I8", "space_group": "R-3m", "property": "band gap", "method": {"name": "HSE06, without phonons or spin–orbit coupling", "program": "our DFT code", "known_error": "In our tests on three rock-salt chalcogenides of divalent europium, HSE06's gap was 1 to 1.5 eV narrower than the measured one, and we have no test on its other compounds."}, "notes": ["With divalent europium this gap depends on the code: VASP's is usually about 0.3 eV narrower than our DFT code's.", "Spin–orbit coupling, which is left out, may narrow this gap.", "In our tests on 207 iodides, it took 0.2 eV off the gap in the median, and up to 0.5.", "HSE06 with spin–orbit coupling isn't set up here for magnets.", "Coordinates of k are in the reciprocal axes of the conventional cell.", "The remaining notes are on the crystal's structure and ground state.", "r²SCAN can make the volume of a compound of divalent Eu 5% too small.", "r²SCAN puts europium's filled 4f states too high, so the real gap may be much wider than r²SCAN's.", "The ground state's two gaps alone don't show whether spin–orbit coupling has inverted the bands.", "r²SCAN+rVV10 can choose the wrong magnetic order, or give one to a crystal that really has none."], "caution": "The crystal's structure or ground state is in some doubt; see the notes after the results.", "structure": {"cell": {"a": 4.514, "c": 84.351}, "sites": [["Eu", "3a", 0, 0, 0], ["Sn", "3b", 0, 0, 0.5], ["Sn", "6c", 0, 0, 0.0838], ["I", "6c", 0, 0, 0.1885], ["I", "6c", 0, 0, 0.2713], ["I", "6c", 0, 0, 0.3557], ["I", "6c", 0, 0, 0.4389]], "relaxed_in": "r²SCAN+rVV10", "starting_structure": "a calculated one, made by putting other elements into a structure from the Materials Project or the Crystallography Open Database and relaxing it with the learned potential PET-OMat"}, "values": {"band_gap_eV": 2.15, "gap_type": "direct", "valence_top_at": "zone-boundary point k = (0, 0, 1.5)", "conduction_bottom_at": "zone-boundary point k = (0, 0, 1.5)", "least_direct_gap_eV": 2.15, "band_gap_with_spin_orbit_eV": null}, "ground_state": {"method": "r²SCAN+rVV10", "program": "our DFT code", "energy_above_hull_meV_per_atom": 5, "band_gap_eV": 0.41, "band_gap_with_spin_orbit_eV": 0.15, "magnetic_order": "ferromagnetic", "kind_of_order_is_decided_in_this_method": false}, "notes_on_the_results": {"notes": ["Both edges belong to the majority spin.", "The valence bands are as high at Γ, to within 0.01 eV.", "The remaining notes are on the crystal's structure and ground state.", "The magnetic order is undecided, since the lowest states are too close to rank with confidence."]}, "run_times": {"this_property": ["Our DFT code, HSE06 single point with band energies (12 atoms, 25 k-points, bands at 5 k-points, spin-polarised): 1.7 min on 16 vCPUs (Intel Xeon)."]}}